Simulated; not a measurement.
{"formula": "HgCd2SeS2", "space_group": "Cmc2_1", "property": "point defect", "of": {"defect": "Hg vacancy"}, "method": {"name": "DD-RSH-CAM supercell at one k-point, with the atoms held where r²SCAN+rVV10 left them after a search in PBEsol, and corrected for its size", "program": "VASP 6.6.1, with our DFT code for the band gap and the permittivities, and pydefect 0.10.1 for the correction"}, "notes": ["Charges from +4 to −2 were calculated, in a supercell of 48 atoms whose images lie 10.0 Å apart. There, at one mean-value k-point, away from Γ, VASP relaxed 33 defect structures with PBEsol, and then, with r²SCAN+rVV10, the best at each charge that the defect held. A relaxation stops, often at its first step in the second functional, once it is predicted to gain under 4 meV more in the first or 8 meV in the second, and that gain is counted. One that runs out of steps may have up to 50 meV left. The size correction (after Kumagai and Oba) uses a static permittivity of 11.2 to 13.3 by axis.", "The remaining notes are on the crystal's structure and ground state.", "Without spin–orbit coupling, a narrow gap in r²SCAN+rVV10 of a compound of Sb, Te, Hg or Tl can be too wide as well as too narrow."], "caution": "Some of these results are doubtful; see the notes after them.", "values": {"host_band_gap_eV": 1.81, "stable_charges": [4, 2, 0, -2], "transition_levels": [{"charges": "+4/+2", "above_valence_band_eV": 0.16, "below_conduction_band_eV": 1.65}, {"charges": "+2/0", "above_valence_band_eV": 0.93, "below_conduction_band_eV": 0.88}, {"charges": "0/-2", "above_valence_band_eV": 1.02, "below_conduction_band_eV": 0.78}]}, "structure": {"cell": {"a": 12.623, "b": 7.278, "c": 6.87}, "sites": [["Hg", "4a", 0, 0.1774, 0], ["Cd", "8b", 0.1722, 0.3383, 0.4831], ["Se", "4a", 0, 0.1718, 0.6115], ["S", "8b", 0.1696, 0.3363, 0.114]], "relaxed_in": "r²SCAN+rVV10", "starting_structure": "a calculated one from the Alexandria database"}, "ground_state": {"method": "r²SCAN+rVV10", "program": "our DFT code", "energy_above_hull_meV_per_atom": 29, "magnetic_order": "none"}, "notes_on_the_results": {"notes": ["VASP then ran DD-RSH-CAM on eight of the defect's structures and on the perfect cell, with the atoms held. Those are the states that were stable in r²SCAN or might become so, and the hybrid hasn't tested any other charge. The valence-band top is the perfect cell's highest level, moved by r²SCAN's step from its k-point to the true top, and the gap of 1.8 eV is DD-RSH-CAM's by our DFT code. These values leave out spin–orbit coupling, which narrows the ground state's gap by 0.03 eV. DD-RSH-CAM's share of exact exchange falls from 100% at short range to 15% at long range, which is the inverse of the crystal's electronic permittivity, and is half way between at 0.4 Å.", "As the Fermi level rises through the gap, the defect's charge goes from +4 to +2, then 0, then −2. (+4/+2) lies 0.16 eV above the valence-band top and 1.65 eV below the conduction-band bottom. It takes more than one electron at once (negative U), and there the charge +3 lies 0.11 eV higher. (+2/0) lies 0.93 eV above the valence-band top and 0.88 eV below the conduction-band bottom. It takes more than one electron at once (negative U), and there the charge +1 lies 0.45 eV higher. (0/−2) lies 1.02 eV above the valence-band top and 0.78 eV below the conduction-band bottom. It takes more than one electron at once (negative U), and there the charge −1 lies 0.13 eV higher.", "Counting from the valence-band top, the study from r²SCAN+rVV10's energies, in HSE06's gap of 1.4 eV, has (+2/−1) at 0.50 eV; (−1/−2) at 0.76 eV. That puts (+2/−1) 0.89 eV and (−1/−2) 0.63 eV below HSE06's conduction-band bottom. That study's energy at a charge of −1 isn't plain r²SCAN's, whose self-interaction tends to spread a carrier. The trapped hole's energy is taken from its orbital, as calculated in the same structure without that carrier.", "At a charge of −2, its 2 nearest S (at first 2.56 Å away) move about 0.15 Å inwards, and its 2 nearest Se (at first 2.66 Å away) move about 0.3 Å inwards. At a charge of 0, one Se atom nearby moves 1.3 Å towards the site, and then has 1 Se at 2.44 Å and 2 Cd at 2.75 Å. At a charge of +2, one Se atom nearby moves 3.3 Å, into the empty site, and then has 1 Se at 2.49 Å and 2 S at 2.49 Å. At a charge of +4, one Se atom nearby moves 2.2 Å towards the site, and then has 1 Se at 2.26 Å and 1 S at 2.26 Å, while one other Se atom moves 2.1 Å towards the site, and 4 atoms have between them formed 2 S–Se bonds of 2.26 Å and 1 Se–Se bond of 2.26 Å.", "With self-interaction taken out, the study in r²SCAN traps a hole 0.76 eV from the valence-band top, at a charge of −1. Methods can differ by half an eV or more on such a carrier, even on one structure.", "At a charge of 0 or above, the vacancy's holes can bond the anions around it in many ways. So further starting structures brought those anions together, or moved one towards the empty site. The most promising new structures, if any, were also relaxed in r²SCAN+rVV10, and count where it finds them clearly lower. A still lower one isn't ruled out. That near the valence-band top, and at so high a charge, (+4/+2) may not lie in the gap at all, given the error of the correction for the cell's size.", "At a charge of +2 it has in effect become Se on Hg's site beside a vacancy of Se. No barrier to that change was calculated, so a plain vacancy may persist, with other levels. Only the nearest neighbours are listed, so longer bonds may be left out."], "on_the_method": {"known_error": "This sort of defect wasn't checked systematically, but donors' levels deeper than 0.1 eV were 0.4 eV from measured ones on average, and anion vacancies' 0.2 eV."}}, "run_times": {"this_property": ["Our DFT code, r²SCAN DFPT permittivity and Born charges with their ground state (12 atoms, 72 k-points, further k-points of its own for the field's response): 69 s on 16 vCPUs (AMD EPYC).", "Our DFT code, RPA@r²SCAN dielectric matrix at one q-point with its ground state (12 atoms, 4 k-points, 1,316 empty bands, 150 eV screening cutoff): 50 s on 16 vCPUs (AMD EPYC).", "Our DFT code, DD-RSH-CAM single point (12 atoms, 60 k-points): 3.6 min on 16 vCPUs (AMD EPYC).", "Our DFT code, r²SCAN single point, 2 runs (12 atoms): 14 s (36 k-points) and 27 s (120 k-points) on 4 vCPUs (AMD EPYC).", "Our DFT code, r²SCAN single point with band energies (12 atoms, 72 k-points, bands at 84 k-points): 18 s on 16 vCPUs (AMD EPYC).", "Our DFT code, r²SCAN single point with band energies (12 atoms, 72 k-points, bands at 4 k-points): 24 s on 4 vCPUs (AMD EPYC).", "Our DFT code, HSE06 single point (12 atoms, 60 k-points): 1.8 min on 16 vCPUs (AMD EPYC).", "Our DFT code, r²SCAN single point with band energies (12 atoms, 64 k-points, bands at 4 k-points): 17 s on 4 vCPUs (AMD EPYC).", "Our DFT code, r²SCAN DFPT Γ-point phonons, permittivity and Born charges with their ground state (12 atoms, 72 k-points, further k-points of its own for the field's response): 1.8 min on 16 vCPUs (AMD EPYC).", "pydefect, finite-size charge corrections, 44 runs: 2 to 5 s each on 4 vCPUs, summing to 1.7 min.", "Its runs, timed or not, include those on the perfect crystal, and the semilocal search for the defect's structures."]}}